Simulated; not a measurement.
{"formula": "LaPdGaGe2", "space_group": "I-4m2", "property": "electric field gradients and quadrupole couplings", "method": {"name": "r²SCAN", "program": "our DFT code", "known_error": "In our tests on 74 crystals, 83 quadrupole couplings of various elements lay typically 10% from the measured ones, and within 25% four times in five, though small ones can be far off."}, "notes": ["The gradients are for atoms at rest. Vzz is the tensor's principal value of largest size. A coupling is the size of eQVzz/h, for the isotope's tabulated quadrupole moment Q (Stone, IAEA, INDC(NDS)-0833, 2021).", "The gradient at Pd is what is left of large parts that cancel. In our repeats of gradients over 0.3 × 10²¹ V/m² that passed our other checks, our DFT code's and VASP's sizes differed by over a quarter at 3 of 36 sites of Pd and 12 of 55 of Pt."], "caution": "Some of these results are doubtful; see the notes after them.", "values": {"sites": {"La": {"Vzz_1e21_V_per_m2": 0.72, "asymmetry": 0.0, "isotope": "139La", "quadrupole_coupling_size_MHz": 3.58, "highest_NQR_line_MHz": 0.766}, "Pd": {"Vzz_1e21_V_per_m2": -3.34, "asymmetry": 0.0, "isotope": "105Pd", "quadrupole_coupling_size_MHz": 53.4, "highest_NQR_line_MHz": 16.0}, "Ga": {"Vzz_1e21_V_per_m2": -6.25, "asymmetry": 0.0, "Vzz_axis": "along c", "isotope": "69Ga", "quadrupole_coupling_size_MHz": 25.9, "highest_NQR_line_MHz": 12.9}, "Ge": {"Vzz_1e21_V_per_m2": -9.04, "asymmetry": 0.25, "isotope": "73Ge", "quadrupole_coupling_size_MHz": 42.8, "highest_NQR_line_MHz": 7.1}}}, "structure": {"cell": {"a": 4.398, "c": 10.295}, "sites": [["La", "2a", 0, 0, 0], ["Pd", "2c", 0, 0.5, 0.25], ["Ga", "2d", 0, 0.5, 0.75], ["Ge", "4e", 0, 0, 0.3788]], "relaxed_in": "r²SCAN", "starting_structure": "a calculated one from the Alexandria database"}, "ground_state": {"method": "r²SCAN", "program": "our DFT code", "energy_above_hull_meV_per_atom": 55, "magnetic_order": "none"}, "notes_on_the_results": {"notes": ["By Löwdin's projections, Ga's p orbital along the axis of Vzz holds 0.77 electrons, and the two across it 0.67 each on average. These counts move charge from anions to cations, so they compare only between sites with like neighbours, and to about 0.03 electron. In our tests an imbalance of under 0.2 electron followed the gradient poorly.", "At La, Pd and Ge, a coarser mesh of k-points may change the gradient by up to a quarter, or by 0.04 × 10²¹ V/m² where it is small."]}, "run_times": {"this_property": ["Our DFT code, r²SCAN single point with electric field gradients, 2 runs (5 atoms): 32 s (2,025 k-points) and 52 s (4,000 k-points) on 4 vCPUs (Intel Xeon).", "Our DFT code, r²SCAN single point (5 atoms, 864 k-points): 21 s on 4 vCPUs (Intel Xeon).", "Together these used 7.0 vCPU-minutes."]}}